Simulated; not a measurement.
{"formula": "BaSnS3", "space_group": "C2/c", "property": "Bader charges", "method": {"name": "r²SCAN+rVV10, with Bader's analysis of the density", "program": "our DFT code", "known_error": "In our tests on over 100 crystals, our DFT code's and VASP's mean charges of an element differed by 0.01 e in the median, and by about 0.3 e at most, in perchlorates, where our DFT code's match a calculation with all the electrons."}, "notes": ["A Bader charge is not an oxidation state: in a salt it's usually smaller, and in an alloy it also counts how the atoms share the space.", "Our own script averages the atoms' charges, and gives any maximum of the density on a bond between two like atoms of a non-metal or metalloid to those atoms.", "The values leave out spin–orbit coupling.", "The remaining notes are on the crystal's structure and ground state.", "The gap in r²SCAN+rVV10 is typically 20 to 30% too narrow, by our tests."], "caution": "The crystal's structure or ground state is in some doubt; see the notes after the results.", "values": {"mean_charges_e": {"Ba": 1.55, "Sn": 1.68, "S": -1.08}, "mean_basin_volumes_Å3": {"Ba": 27.4, "Sn": 14.2, "S": 28.8}}, "structure": {"cell": {"a": 6.785, "b": 11.913, "c": 6.452, "beta": 100.75}, "sites": [["Ba", "4e", 0, 0.3254, 0.25], ["Sn", "4a", 0, 0, 0], ["S", "4e", 0, 0.8316, 0.25], ["S", "8f", 0.2407, 0.4179, 0.6836]], "relaxed_in": "r²SCAN+rVV10", "starting_structure": "a calculated one from the Open Quantum Materials Database"}, "ground_state": {"method": "r²SCAN+rVV10", "program": "our DFT code", "energy_above_hull_meV_per_atom": 60, "magnetic_order": "none"}, "notes_on_the_results": {"notes": ["The remaining notes are on the crystal's structure and ground state.", "The crystal lies 60 meV per atom above another structure of this formula, one from the Materials Project in space group Pnma."]}, "run_times": {"this_property": ["Our DFT code, r²SCAN+rVV10 single point with Bader charges (10 atoms, 160 k-points): 9 s on 16 vCPUs (AMD EPYC)."]}}